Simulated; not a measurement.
{"step": "Rh(EtCp)(cod)* + O* → Rh(cyclo[CH2CH2CHCHCH2CHCHCH])(EtCp)* + OH*", "abbreviations": {"EtCp": "ethylcyclopentadienyl, C7H9", "cod": "1,5-cyclooctadiene, C8H12"}, "face": "Rh(100)", "about": "Part of a network of reactions for the thermal atomic layer deposition of Rh on itself. The slab was cut from the crystal at rev-vdW-DF2's lattice (a = 3.811 Å), and is 7.6 Å thick, with its lowest 60% of atoms held. In rev-vdW-DF2 its surface energy is 14% above that of the lowest face that was tried, (111). In rev-vdW-DF2's tests of this slab with Cl, CO and an adatom, a finer k-mesh than the energies' moved an energy of adsorption by up to 0.01 eV (0.6%), a wider cell (where the site was the same) by 0.007 eV (0.4%), and more held layers by 0.02 eV (1.1%), where the percentages are of those energies' mean size.", "method": "Plane-wave PAW DFT in our DFT code. rev-vdW-DF2 made the structures and vibrations, from starts that learned potentials proposed, and r²SCAN+rVV10, optB88-vdW and RPBE are single points on those structures. optB88-vdW is close kin to rev-vdW-DF2, so their agreement shows little, and RPBE has no dispersion, so it binds large fragments too weakly. A star marks what is adsorbed. Each fragment is alone in its cell on a clean face, where a film that grows is crowded and rough. Energies are electronic, with no zero-point energy unless they say so. The slab is Rh125, with its lowest 75 atoms held, in a cell of 1.82 nm² by 27.5 Å, with a dipole correction. Its k-mesh is 2×2 shifted for structures and 3×3 shifted for energies, which are extrapolated from a Gaussian smearing of 0.2 eV. Each energy had a search for lower electronic states. rev-vdW-DF2's also tested for a magnet, and the other methods have spin only where it found one. Wavenumbers are with the slab held still, so by the reduced mass the stretch of a bond to one of its atoms is too low, by up to about half where that atom is much the lighter. Reactants and products are each at their lowest found, and apart, from runs that aren't among those timed here. For a metal complex that any cycle doses, a whole silane, H2, O2, O3 and N2O, that is only among the forms in which it lands from the gas. Atoms count as bonded within 1.22 times the sum of their covalent radii plus 0.1 Å, and hollows of different stacking aren't told apart.", "search": "The learned potential PET-MAD began 18 scans and 40 guesses with the bonds half made, and refined the lowest, which it also tried at 24 other places. Another learned potential climbed from 32 copies of the lowest tops. DFT tried 2 of the lowest paths, and a lower one may exist. Moves between sites and conformers are taken to be faster than the step. One calculator jumped between all these structures, which is the likely cause of any warning on its trajectory's energy.", "known_errors": ["Against 15 barriers of small molecules on Ru, Rh, Ir and NiAl, derived from measurements (three are those of functionals that match molecular beams, one of them RPBE), the mean absolute error was 0.41 eV (46% of the mean size) in rev-vdW-DF2, 0.50 (55%) in r²SCAN+rVV10, 0.35 (39%) in optB88-vdW and 0.16 (18%) in RPBE. On average rev-vdW-DF2 put the 7 from the gas 0.56 eV (77%) too low, the 5 splittings on the surface 0.29 eV (31%) too low and the 3 recombinations 0.28 eV (22%) too high. In rev-vdW-DF2, 29 differences between them of over 0.2 eV (0.87 on average) were 58% off, and 86% had the right sign. So rev-vdW-DF2 missed our pass mark (0.2 eV and 25%, with differences under 50% off and 85% right in sign). RPBE met it. Trends between faces are barely tested. No measured case had a halogen, a precursor or a large ligand, or was on Mo or a silicide.", "In all 26 whole reactions that were checked against tabulated enthalpies (of metal halides, carbonyls and RuO₄), all four methods put the way from the gaseous precursor to the film too far uphill, by a mean 1.6 to 1.9 eV a molecule (47% to 57% of the mean size). Their spread doesn't show this error, and how it's shared among the steps is unknown.", "A random 162 steps were searched again on PET-MAD alone, about three times as hard and from another seed. In rev-vdW-DF2 its top was over 0.1 eV lower (about 14% of a typical barrier) in 24, and that much higher in 11. Only 10 of the lower ones were converged saddles that lead to the products, and those were at most 0.5 eV lower.", "As a test of the program alone, VASP made r²SCAN+rVV10 single points on the same structures for 1099 steps of smaller fragments without spin. Its barriers differed from our DFT code's by a mean 0.004 eV (0.6% of their mean size), and by at most 0.03."], "outcome": "The top is a saddle that was converged on DFT's forces, with a negative curvature along its mode. DFT relaxations from its two sides gave the structures before and after it. Those could stop at 0.05 eV/Å, so either may be a shelf and no true minimum.", "top_above_the_reactants_eV": {"r²SCAN+rVV10": 1.58, "RPBE": 1.69}, "reaction_energy_eV": {"rev-vdW-DF2": -2.02, "r²SCAN+rVV10": -2.32, "optB88-vdW": -1.82, "RPBE": -0.91, "range": "1.41 eV, 80% of their mean size (0.50 eV without RPBE)", "signs": "agree"}, "rates": {"about": "By transition-state theory, at kT/h over the highest in free energy of the top and the two sides, with no tunnelling, diffusion or count of equivalent paths. Where two fragments meet, a constant is per site, and is to be multiplied by both coverages. The adsorbate's atoms vibrate harmonically on a rigid slab, with imaginary modes and those under 50 cm⁻¹ raised to that, which understates the entropy of what is loosely bound.", "°C": [200, 300, 400], "forward": {"rev-vdW-DF2_zero_point_change_to_the_top_eV": -0.17, "rev-vdW-DF2_prefactor_over_the_top_at_300_°C_per_s": "7.2e+12", "log10_rate_constant_per_s": {"rev-vdW-DF2": [-1.2, 1.3, 3.0], "r²SCAN+rVV10": [-2.2, 0.4, 2.3], "optB88-vdW": [-1.2, 1.3, 3.0], "RPBE": [-3.4, -0.5, 1.5], "range": [2.2, 1.8, 1.5], "range_without_RPBE": [1.0, 0.9, 0.7]}}, "backward": {"rev-vdW-DF2_zero_point_change_to_the_top_eV": -0.05, "rev-vdW-DF2_prefactor_over_the_top_at_300_°C_per_s": "6.9e+13", "log10_rate_constant_per_s": {"rev-vdW-DF2": [-23.0, -16.5, -11.9], "r²SCAN+rVV10": [-27.2, -20.0, -14.9], "optB88-vdW": [-20.9, -14.8, -10.5], "RPBE": [-13.4, -8.6, -5.2], "range": [13.8, 11.4, 9.7], "range_without_RPBE": [6.3, 5.2, 4.4]}}}, "in_rev-vdW-DF2": {"apart": {"Rh(EtCp)(cod)*": "C to 1 Rh (×4)", "O*": "O to 4 Rh", "Rh(cyclo[CH2CH2CHCHCH2CHCHCH])(EtCp)*": "Rh to 4 Rh; C to 1 Rh (×6); H to 1 Rh (×2); C to 2 Rh", "OH*": "O to 2 Rh"}, "along_the_path": {"before": {"eV_against_the_top_on_the_structures_mesh": -1.47, "parting_C22–H23_Å": 1.1, "forming_H23–O38_Å": 4.13, "bonded": "C to 1 Rh (×4); C to 2 Rh; O to 2 Rh"}, "top": {"eV_against_the_top_on_the_structures_mesh": 0.0, "parting_C22–H23_Å": 1.53, "forming_H23–O38_Å": 1.13, "bonded": "C to 1 Rh (×4); C to 2 Rh; O to 2 Rh"}, "after": {"eV_against_the_top_on_the_structures_mesh": -0.44, "parting_C22–H23_Å": 2.38, "forming_H23–O38_Å": 0.98, "bonded": "C to 1 Rh (×5); O to 2 Rh"}}, "at_the_top": {"bonds_to_the_slab_Å": {"C9–Rh(s)": [2.15], "C10–Rh(s)": [2.24], "C12–Rh(s)": [2.32, 2.48], "C14–Rh(s)": [2.29], "C16–Rh(s)": [2.15], "O38–Rh(s)": [2.02, 2.04]}, "own_bonds_Å": {"C2–C6": 1.52, "C6–C9": 1.52, "Rh1–C10": 2.38, "C9–C10": 1.49, "Rh1–C12": 2.16, "C12–C14": 1.46, "C9–C16": 1.49, "C14–C16": 1.47, "Rh1–C18": 2.07, "Rh1–C20": 2.31, "C18–C20": 1.45, "C20–C22": 1.42, "C22–C25": 1.52, "Rh1–C28": 2.12, "C25–C28": 1.53, "Rh1–C30": 2.12, "C28–C30": 1.42, "C30–C32": 1.51, "C18–C35": 1.53, "C32–C35": 1.53}, "bader_charge_e": -0.57, "bader_charges_e": {"Rh1": 0.4, "C2": 0.02, "C6": 0.05, "C9": -0.07, "C10": -0.21, "C12": -0.21, "C14": -0.16, "C16": -0.1, "C18": -0.08, "C20": -0.05, "C22": -0.14, "C25": 0.05, "C28": -0.07, "C30": -0.08, "C32": 0.06, "C35": 0.05, "O38": -0.95}, "work_function_eV": {"clean": 5.37, "with_it": 4.21}, "d_band_centre_of_the_bonded_atoms_when_clean_eV": -1.69, "largest_move_of_a_slab_atom_Å": 0.12, "wavenumbers_cm-1": "983i 25 34 55 64 73 76 93 98 102 109 142 157 167 191 222 249 255 276 290 305 323 327 366 372 415 417 448 466 505 509 531 553 565 628 674 677 712 722 746 757 762 779 793 822 831 840 849 855 890 904 920 931 938 953 968 971 988 1002 1004 1019 1037 1038 1073 1088 1119 1145 1146 1158 1168 1172 1198 1208 1218 1236 1262 1266 1280 1283 1308 1312 1316 1326 1339 1347 1358 1394 1408 1419 1427 1430 1444 1457 1459 2772 2849 2896 2903 2907 2954 2957 2959 2964 2965 2981 2995 2997 2998 3011 3013 3024 3031 3067 3082", "structure_Å": "Rh1 0.00 0.00 4.13; C2 -2.88 2.95 3.19; H3 -1.86 3.19 3.54; H4 -3.59 3.39 3.90; H5 -3.03 3.47 2.22; C6 -3.11 1.45 3.05; H7 -3.00 0.98 4.05; H8 -4.15 1.25 2.73; C9 -2.16 0.71 2.10; C10 -0.71 1.02 2.10; H11 -0.29 2.00 2.36; C12 0.05 -0.24 1.98; H13 1.14 -0.33 1.99; C14 -0.91 -1.33 2.10; H15 -0.67 -2.35 2.43; C16 -2.26 -0.78 2.06; H17 -3.08 -1.26 2.61; C18 0.88 1.43 5.34; H19 0.22 2.32 5.32; C20 1.83 1.39 4.25; H21 1.83 2.25 3.56; C22 2.92 0.49 4.10; H23 2.95 0.13 2.61; H24 3.91 0.92 3.88; C25 2.85 -0.84 4.83; H26 3.53 -1.55 4.33; H27 3.21 -0.76 5.87; C28 1.44 -1.41 4.80; H29 1.33 -2.29 4.15; C30 0.44 -1.23 5.80; H31 -0.33 -2.01 5.85; C32 0.62 -0.41 7.05; H33 -0.38 -0.26 7.50; H34 1.21 -0.96 7.81; C35 1.25 0.95 6.74; H36 2.34 0.91 6.83; H37 0.91 1.70 7.48; O38 3.09 -0.08 1.51; Rh(s) -2.61 1.22 0.06; Rh(s) 0.07 1.28 0.02; Rh(s) 0.06 -1.51 0.03; Rh(s) -2.63 -1.45 0.06; Rh(s) 2.80 1.31 0.08; Rh(s) 2.81 -1.52 0.09"}}, "notes": ["Rh(EtCp)(cod)* is taken as it lands from the gas, with no full bond from its Rh to the slab. A form with one may be much lower, and may be the one in which it lands on another face.", "Whatever has over nine atoms other than H is in a wider cell than the rest. Each energy is taken against its own cell's clean slab."], "doubts": ["Some of these results are doubtful; see the notes after them."], "notes_on_the_results": {"doubts": ["Rh(cyclo[CH2CH2CHCHCH2CHCHCH])(EtCp)* is 0.14 eV higher in rev-vdW-DF2 in the lowest pose found with no bond past the usual limit."]}, "run_times": ["a search for a fragment's poses with the learned potential PET-MAD (162 atoms): 2,110 s on 16 vCPUs (AMD EPYC).", "a search for a step's saddles with the learned potential PET-MAD (163 atoms): 4,483 s on 16 vCPUs (Intel Xeon).", "rev-vdW-DF2 search for a saddle and its ends in our DFT code, with the learned potential PET-MAD choosing the steps (163 atoms): 6,226 s on 16 vCPUs (AMD EPYC).", "rev-vdW-DF2 relaxation of a slab in our DFT code (125 atoms): 209 s on 16 vCPUs (Intel Xeon).", "a run of our DFT code that needed more memory, 2 runs (125 to 163 atoms): 225 to 1,071 s each on 16 vCPUs (AMD EPYC, Intel Xeon).", "rev-vdW-DF2 single point on a slab in our DFT code, with a search for lower electronic states, 2 runs (125 to 163 atoms): 520 to 957 s each on 32 vCPUs (AMD EPYC, Intel Xeon).", "r²SCAN+rVV10 single point on a slab in our DFT code, with a search for lower electronic states, 2 runs (125 to 163 atoms): 551 to 729 s each on 16 vCPUs (Intel Xeon).", "optB88-vdW single point on a slab in our DFT code, with a search for lower electronic states, 2 runs (125 to 163 atoms): 224 to 621 s each on 16 vCPUs (AMD EPYC, Intel Xeon).", "RPBE single point on a slab in our DFT code, with a search for lower electronic states, 2 runs (125 to 163 atoms): 101 to 263 s each on 16 vCPUs (AMD EPYC, Intel Xeon).", "rev-vdW-DF2 single point on a slab in our DFT code, with a search for lower electronic states (125 atoms): 273 s on 16 vCPUs (Intel Xeon).", "searches for saddles and their ends with a learned potential, and not DFT (163 atoms): 36 s on one shared H100.", "rev-vdW-DF2 force constants of an adsorbate by finite differences in our DFT code, 7 runs (163 atoms): 1,453 to 3,739 s each on 16 vCPUs (AMD EPYC, Intel Xeon)."]}